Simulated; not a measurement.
{"formula": "In0.75Sc1.25O3", "space_group": "Ia-3", "property": "random alloy", "of": {"alloy": "(In1-xScx)2O3", "x": 0.625}, "method": {"name": "r²SCAN on a special quasirandom cell of 120 atoms, at 0 K and without the entropy of mixing; the gap is HSE06's without spin–orbit coupling, self-consistent on one k-point, plus what a dense mesh adds in the end members, and with degenerate band edges averaged", "program": "The DFT code, and icet 4.0 for the arrangement"}, "notes": ["The distances are means over each shared site's 6 nearest atoms.", "In is spread evenly over 2 kinds of site, though real atoms may prefer one.", "The formation energy is relative to hcp Sc (ferromagnetic in r²SCAN, unlike the real metal; the moments lower it by about 40 meV per atom), tetragonal In and O₂ molecules.", "Our list of phases has no other structure of this formula, so none was compared."], "caution": "Some of these results are doubtful; see the notes after them.", "structure": {"cell": {"a": 9.965}, "sites": [[{"In": 0.375, "Sc": 0.625}, "8a", 0, 0, 0], [{"In": 0.375, "Sc": 0.625}, "24d", 0.2845, 0, 0.25], ["O", "48e", 0.0953, 0.1414, 0.6312]], "relaxed_in": "r²SCAN", "starting_structure": "one between the relaxed In2O3 and Sc2O3, both begun in the structure of In2O3, which is a measured one from the Crystallography Open Database"}, "values": {"band_gap_eV": 4.61, "band_gap_with_spin_orbit_eV": 4.61, "gap_type": null, "bowing_at_this_x_eV": null, "end_members_gaps_in_this_structure_eV": {"In2O3": 2.6, "Sc2O3": 5.69}, "mixing_energy_meV_per_atom": 24.4, "interaction_parameter_eV_per_shared_site": 0.26, "formation_energy_eV_per_atom": -3.081, "density_g_per_cm3": 5.11, "volume_Å3_per_atom": 12.37, "volume_above_vegards_law_percent": 0.3, "mean_nearest_neighbour_distances_Å": {"In–O": 2.18, "Sc–O": 2.13}}, "ground_state": {"method": "r²SCAN", "program": "dft", "energy_above_hull_meV_per_atom": 24}, "notes_on_the_results": {"notes": ["The valence top has only 38% of its weight at Γ, unlike an end member's, so the gap counts as neither direct nor indirect. It may be narrower in a larger cell.", "The bowing has no value, since a band edge is unlike the end members'. Taken as they stand, the gaps would give −0.32 eV.", "The structure is the supercell's average, in In2O3's symmetry, and the atoms lie up to 0.09 Å from its sites. A learned potential took the relaxation's first steps, and DFT finished it."], "on_the_method": {"known_error": "In our tests on crystals other than halides to which it gave 4 to 6 eV, HSE06 missed 14 measured band gaps by 0.4 eV on average, nearly always too narrow, and 28 edges of absorption by as much, either way."}}, "run_times": {"this_property": ["The learned potential PET-MAD, first guess at the structure, which DFT may not use, 2 runs (40 atoms): 12 to 16 s each on 4 vCPUs (Intel Xeon).", "r²SCAN single point, 4 runs (40 atoms): from 11 s (24 k-points) to 43 s (3×3×3 k-mesh, spin-polarised) on 4 vCPUs, summing to 1.8 min.", "r²SCAN single point (40 atoms, 5×5×5 k-mesh): 3 s on one H100 GPU.", "r²SCAN single point, 2 runs (40 atoms): 9 s (5×5×5 k-mesh) and 25 s (3×3×3 k-mesh, spin-polarised) on 16 vCPUs.", "r²SCAN relaxation (40 atoms, 3×3×3 k-mesh, 6 steps): 6 s on one H100 GPU.", "r²SCAN relaxation, 4 runs: from 10 s (40 atoms, 3×3×3 k-mesh, 2 steps) to 8.0 min (120 atoms, 2×2×2 k-mesh, 5 steps) on 16 vCPUs, summing to 8.7 min.", "r²SCAN single point with band energies (40 atoms, 3×3×3 k-mesh, bands at 25 k-points): 3 s on one H100 GPU.", "r²SCAN single point with band energies, 4 runs (40 atoms): from 10 s (3×3×3 k-mesh, bands at 2 k-points) to 2.5 min (3 k-points, bands at 3 k-points) on 4 vCPUs, summing to 3.6 min.", "r²SCAN single point with band energies, 2 runs: 13 s (40 atoms, 3×3×3 k-mesh, bands at 25 k-points) and 9.2 min (120 atoms, 1 k-point, bands at 14 k-points) on 16 vCPUs.", "The learned potential PET-MAD, relaxations of the shaken end members, with the choice of their supercell (120 atoms): 47 s on 4 vCPUs (Intel Xeon).", "HSE06 single point with band energies (40 atoms, 3×3×3 k-mesh, bands at 3 k-points): 6.0 min on 32 vCPUs (Intel Xeon).", "HSE06 single point with band energies, 3 runs (40 atoms, bands at 3 k-points): from 1.7 min (3 k-points) to 2.5 min (3×3×3 k-mesh) on 16 vCPUs (Intel Xeon), summing to 6.1 min.", "icet and the learned potential PET-MAD, search for a special quasirandom structure, and its relaxation to start DFT from (120 atoms): 55 s on 4 vCPUs (Intel Xeon).", "r²SCAN+SOC single point with band energies, 2 runs (40 atoms, 3 k-points, bands at 3 k-points): 5.1 to 5.8 min each on 4 vCPUs (Intel Xeon).", "HSE06 single point with unfolded bands, 2 runs (120 atoms, 1 k-point): 17 min (bands at 2 k-points) and 28 min (bands at 1 k-point) on 16 vCPUs.", "Together these used 23 vCPU-hours and 11 s of an H100.", "Its runs, timed or not, include those on its pure end members."]}}